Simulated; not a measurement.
{"formula": "NaAsS2", "space_group": "P2_1/c", "property": "relaxed structure and ground state", "method": {"name": "revPBE+D3", "program": "dft", "in_general": "The crystal is relaxed with density functional theory in a plane-wave PAW code, using revPBE+D3, with spin. That is revPBE, a GGA functional, with the D3(BJ) correction for dispersion forces. DFT starts from a learned potential's guess (PET-MAD or PET-OMat) where that lies near the starting structure, and from the starting structure too where the guess goes far. A few collinear magnetic orders are tried wherever a moment survives, and the relaxation keeps the starting symmetry unless such an order lowers it. All this is at 0 K, for perfectly ordered crystals, without zero-point energy, spin–orbit coupling or a Hubbard U."}, "values": {"volume_Å3_per_atom": 21.2, "density_g_per_cm3": 3.17, "formation_energy_eV_per_atom": -0.669, "band_gap_eV": 1.34, "least_direct_gap_eV": 1.49, "magnetic_order": "none"}, "structure": {"cell": {"a": 5.686, "b": 10.899, "c": 5.49, "beta": 94.45}, "sites": [["Na", "4e", 0.0331, 0.1232, 0.2799], ["As", "4e", 0.4878, 0.1371, 0.7994], ["S", "4e", 0.1032, 0.1222, 0.7884], ["S", "4e", 0.4501, 0.6539, 0.1199]], "relaxed_in": "revPBE+D3", "starting_structure": "a measured one from the Crystallography Open Database", "before_relaxation": {"space_group": "P2_1/c", "cell": {"a": 5.859, "b": 11.291, "c": 5.569, "beta": 92.95}, "sites": [["Na", "4e", 0.0095, 0.1246, 0.2687], ["As", "4e", 0.4606, 0.1416, 0.7779], ["S", "4e", 0.0922, 0.1242, 0.7753], ["S", "4e", 0.4768, 0.6607, 0.1303]]}}, "measured": ["Measured at an unlisted temperature: a = 5.859 Å, b = 11.291 Å, c = 5.569 Å and β = 92.95° (Palazzi and Jaulmes, Acta Crystallographica B 33, 908, 1977; COD 2107325). The relaxed volume is 7.8% smaller. In the measured cell, the relaxed fractional coordinates put every atom within 0.21 Å of its measured place."], "notes_on_the_results": {"notes": ["Relaxed NaAsS₂: space group P2_1/c, 16 atoms in the primitive cell, 21.20 Å³ per atom, 3.17 g/cm³", "Neighbours: Na has 6 S at 2.76 to 2.97 Å. As has 3 S (1 at 2.19, 1 at 2.34 and 1 at 2.36 Å) [AsS₃ trigonal pyramid]. S1 has 1 As at 2.19 Å and 4 Na (1 at 2.76, 1 at 2.79 and 2 at 2.80 Å). S2 has 2 As at 2.34 and 2.36 Å (103° apart) and 2 Na at 2.86 and 2.97 Å. The shortest Na–Na distance is 3.65 Å.", "DFT ends in this structure both from the starting structure and from a learned potential's guess.", "Formation energy: −0.669 eV per atom, from bcc Na (space group Im-3m), grey As (space group R-3m) and orthorhombic S₈ (space group Fddd).", "Magnetism: no moments survive from a start with parallel spins.", "Band gap (revPBE+D3): 1.34 eV, indirect, from a point near k = (0.3, 0, −0.25) to the zone-boundary point k = (0.5, 0, 0). The least direct gap is 1.49 eV, at a point near k = (0.33, 0, −0.13). Here k is in the reciprocal axes of the conventional cell."]}, "run_times": {"this_calculation": ["revPBE+D3 single point, 3 runs (16 atoms): from 16 s to 25 s (both of those: 24 k-points, spin-polarised) on 4 vCPUs (Intel Xeon), summing to 61 s.", "revPBE+D3 relaxation, 3 runs (16 atoms): from 18 s (36 k-points, 5 steps) to 31 s (24 k-points, 9 steps) on 4 vCPUs (Intel Xeon), summing to 70 s.", "revPBE+D3 single point with band energies (16 atoms, 36 k-points, bands at 99 k-points): 15 s on 16 vCPUs (Intel Xeon).", "revPBE+D3 single point with band energies, 2 runs (16 atoms, 36 k-points): 10 s (bands at 10 k-points) and 12 s (bands at 25 k-points) on 4 vCPUs (Intel Xeon).", "s-dftd3, D3 dispersion energies at several volumes (16 atoms): 1 s on 4 vCPUs (AMD EPYC).", "Together these used 14 vCPU-minutes."]}}